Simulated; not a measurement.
{"step": "CH3OH* → CH3* + OH*", "covered_by": "CH2CHCH2*, 3 in the cell, or 2.9 a nm²", "face": "Ru(0001)", "about": "Part of a network of reactions for the thermal atomic layer deposition of Ru on itself. The slab was cut from the crystal at rev-vdW-DF2's lattice (a = 2.711, c = 4.276 Å), and is 6.4 Å thick, with its lowest 50% of atoms held. In rev-vdW-DF2's tests of this slab with Cl, CO and an adatom, a finer k-mesh than the energies' moved an energy of adsorption by up to 0.01 eV (0.5%), a wider cell (where the site was the same) by 0.01 eV (0.6%), and more held layers by 0.07 eV (3.3%), where the percentages are of those energies' mean size.", "method": "Plane-wave PAW DFT in our DFT code. rev-vdW-DF2 made the structures and vibrations, from starts that learned potentials proposed, and r²SCAN+rVV10, optB88-vdW and RPBE are single points on those structures. optB88-vdW is close kin to rev-vdW-DF2, so their agreement shows little. RPBE has no dispersion, so it binds large fragments too weakly, to the slab and to each other. A star marks what is adsorbed. Energies are electronic, with no zero-point energy unless they say so. PET-MAD ran with D3 dispersion. The slab is Ru64, with its lowest 32 atoms held, in a cell of 1.02 nm² by 22.5 Å, with a dipole correction. Its k-mesh is 2×2 shifted for structures and 3×3 shifted for energies, which are extrapolated from a Gaussian smearing of 0.2 eV. Each energy had a search for lower electronic states. rev-vdW-DF2's also tested for a magnet, and the other methods have spin only where it found one. In a bond or a structure the slab's atoms are marked (s) and the layer's (l), and z is from the slab's highest atom under the layer alone. Atoms count as bonded within 1.22 times the sum of their covalent radii plus 0.1 Å, and hollows of different stacking aren't told apart. Wavenumbers are with the slab held still, so by the reduced mass the stretch of a bond to one of its atoms is too low, by up to about half where that atom is much the lighter. The layer is held still too, so the stretch of a heavy atom's bond to one of its light atoms can be several times too low. The layer's copies are spectators, and whatever the equation names is added to them. Every structure has that same count, which stay whole on the slab but are arranged anew, and its energy is taken against the layer alone, as its own search arranged it, which needn't be the lowest way. What is added can squeeze the spectators into the rest of a small cell, which can cost more than on a wide face at this coverage. Only a metal atom that is added, bare or in a complex, may bond to spectators, and not if one of its ligands is their like. Any other bond to one counts as another species, and so as another step. Whether such a layer would form, or last at a process's temperature, isn't tested here. Each reactant and product is at its lowest found, in a cell of its own with the whole layer.", "the_layer_alone_in_rev-vdW-DF2": {"copies_by_their_bonds": {"C to 1 Ru (×3)": 2, "C to 1 Ru; C to 2 Ru (×2)": 1}}, "search": "The learned potential PET-MAD began 36 scans and 80 guesses with the bonds half made, tried tops in 144 further arrangements of the spectators, and refined the lowest. DFT tried 3 of its lowest paths, and a lower one may exist. Moves between sites, of the spectators too, are taken to be faster than the step.", "known_errors": ["Against 15 barriers of small molecules on Ru, Rh, Ir and NiAl, derived from measurements (three are those of functionals that match molecular beams, one of them RPBE), the mean absolute error was 0.41 eV (46% of the mean size) in rev-vdW-DF2, 0.50 (55%) in r²SCAN+rVV10, 0.35 (39%) in optB88-vdW and 0.16 (18%) in RPBE. On average rev-vdW-DF2 put the 7 from the gas 0.56 eV (77%) too low, the 5 splittings on the surface 0.29 eV (31%) too low and the 3 recombinations 0.28 eV (22%) too high. In rev-vdW-DF2, 29 differences between them of over 0.2 eV (0.87 on average) were 58% off, and 86% had the right sign. So rev-vdW-DF2 missed our pass mark (0.2 eV and 25%, with differences under 50% off and 85% right in sign). RPBE met it. Trends between faces are barely tested. No measured case had a halogen, a precursor or a large ligand, or was on Mo or a silicide.", "That check is of clean faces. Among spectators only two values were checked, water's binding among O on Ru and CO's barrier to burning among O on Rh (with 0.44 of a layer, against the measured 0.5), and the mean absolute error was 0.18 eV (20% of the mean size) in rev-vdW-DF2, 0.33 (37%) in r²SCAN+rVV10, 0.18 (21%) in optB88-vdW and 0.27 (30%) in RPBE. These are too few for a pass.", "A lower arrangement may exist. A fragment that is no step's reactant has seldom had such a start.", "Of 161 random states and tops on covered faces, a search twice as long from another seed found one lower by over 0.1 eV for 29 (18%), by 1.12 eV at most, and only a higher one for 25. It found one for 1 of the 2 that had none.", "In 14 random cases with no spin in the narrower cells, VASP's r²SCAN+rVV10 gave the saddles' heights over their two ends within 0.008 eV of this program's on average (1.0% of their mean size), and 0.04 eV at worst."], "outcome": "The top is a saddle that was converged on DFT's forces, with a negative curvature along its mode. DFT relaxations from its two sides gave the structures before and after it. Those could stop at 0.05 eV/Å, so either may be a shelf and no true minimum.", "top_above_the_reactants_eV": {"covered": {"rev-vdW-DF2": 1.63, "r²SCAN+rVV10": 1.55, "optB88-vdW": 1.58, "RPBE": 1.96, "range": "0.41 eV, 24% of their mean size (0.08 eV without RPBE)"}, "clean": {"rev-vdW-DF2": 1.68, "r²SCAN+rVV10": 1.83, "optB88-vdW": 1.67, "RPBE": 1.82}}, "top_above_the_free_molecule_eV": {"covered": {"rev-vdW-DF2": 1.07, "r²SCAN+rVV10": 0.91, "optB88-vdW": 0.95, "RPBE": 1.97, "range": "1.06 eV, 87% of their mean size (0.16 eV without RPBE)", "signs": "agree"}, "clean": {"rev-vdW-DF2": 0.92, "r²SCAN+rVV10": 0.91, "optB88-vdW": 0.88, "RPBE": 1.7}}, "top_above_the_products_eV": {"covered": {"rev-vdW-DF2": 2.56, "r²SCAN+rVV10": 2.76, "optB88-vdW": 2.29, "RPBE": 2.1, "range": "0.66 eV, 27% of their mean size (0.47 eV without RPBE)"}, "clean": {"rev-vdW-DF2": 2.64, "r²SCAN+rVV10": 2.95, "optB88-vdW": 2.5, "RPBE": 2.38}}, "reaction_energy_eV": {"covered": {"rev-vdW-DF2": -0.93, "r²SCAN+rVV10": -1.21, "optB88-vdW": -0.71, "RPBE": -0.14, "range": "1.07 eV, 143% of their mean size (0.50 eV without RPBE)", "signs": "agree"}, "clean": {"rev-vdW-DF2": -0.96, "r²SCAN+rVV10": -1.12, "optB88-vdW": -0.83, "RPBE": -0.56}}, "rise_of_the_top_from_the_clean_face_eV": {"rev-vdW-DF2": 0.14, "r²SCAN+rVV10": 0.0, "optB88-vdW": 0.06, "RPBE": 0.27, "range": "0.27 eV, 230% of their mean size (0.14 eV without RPBE)", "signs": "too near zero to tell"}, "rates": {"about": "By transition-state theory, at kT/h over the highest in free energy of the top and the two sides, with no tunnelling, diffusion or count of equivalent paths. Where two fragments meet, a constant is per site, and is to be multiplied by both coverages. The adsorbate's atoms vibrate harmonically on a rigid slab, with imaginary modes and those under 50 cm⁻¹ raised to that, which understates the entropy of what is loosely bound. They leave out the layer's own vibrations and the entropy of its arrangements.", "°C": [200, 300, 400], "forward": {"rev-vdW-DF2_zero_point_change_to_the_top_eV": -0.14, "rev-vdW-DF2_prefactor_over_the_top_at_300_°C_per_s": "5.8e+11", "log10_rate_constant_per_s": {"rev-vdW-DF2": [-4.2, -1.3, 0.7], "r²SCAN+rVV10": [-3.3, -0.6, 1.3], "optB88-vdW": [-3.7, -0.9, 1.1], "RPBE": [-7.7, -4.2, -1.8], "range": [4.4, 3.6, 3.1], "range_without_RPBE": [0.9, 0.7, 0.6]}}, "backward": {"rev-vdW-DF2_zero_point_change_to_the_top_eV": 0.0, "rev-vdW-DF2_prefactor_over_the_top_at_300_°C_per_s": "5.7e+13", "log10_rate_constant_per_s": {"rev-vdW-DF2": [-13.6, -8.7, -5.3], "r²SCAN+rVV10": [-15.7, -10.5, -6.8], "optB88-vdW": [-10.7, -6.4, -3.3], "RPBE": [-8.7, -4.7, -1.9], "range": [7.0, 5.8, 4.9], "range_without_RPBE": [5.0, 4.1, 3.5]}}, "from_the_gas": {"about": "Of an ideal gas that is trapped at every collision, and then either leaves or takes this step, on 15 sites a nm². It assumes a free way to where the path begins, which may be a ready hole in the layer, so the real chance may be orders of magnitude lower.", "collisions_per_site_and_s_at_10_Pa": [14000.0, 13000.0, 12000.0], "log10_chance_per_collision_if_the_way_in_is_free": {"rev-vdW-DF2": [-13.6, -11.6, -10.2], "r²SCAN+rVV10": [-11.9, -10.2, -9.0], "optB88-vdW": [-12.3, -10.6, -9.3], "RPBE": [-23.2, -19.6, -17.0], "range": [11.3, 9.4, 8.0], "range_without_RPBE": [1.7, 1.4, 1.2]}}}, "in_rev-vdW-DF2": {"apart": {"CH3OH*": "no bond to the slab", "CH3*": "C to 3 Ru", "OH*": "O to 2 Ru"}, "along_the_path": {"before": {"eV_against_the_top_on_the_structures_mesh": -1.39, "parting_C1–O5_Å": 1.45, "bonded": "O to 1 Ru"}, "top": {"eV_against_the_top_on_the_structures_mesh": 0.0, "parting_C1–O5_Å": 2.1, "bonded": "O to 2 Ru"}, "after": {"eV_against_the_top_on_the_structures_mesh": -2.36, "parting_C1–O5_Å": 3.29, "bonded": "C to 3 Ru; O to 2 Ru"}}, "at_the_top": {"bonds_to_the_slab_Å": {"O5–Ru(s)": [2.2, 2.24]}, "own_bonds_Å": {"C1–H2": 1.09, "C1–H3": 1.09, "C1–H4": 1.09, "O5–H6": 0.99}, "bader_charge_e": -0.39, "bader_charges_e": {"C1": -0.03, "H2": 0.04, "H3": 0.04, "H4": 0.04, "O5": -0.98, "H6": 0.5}, "work_function_eV": {"the_layer_alone": 3.92, "with_it": 3.76}, "moment_of_the_cell_μB": 0.37, "wavenumbers_cm-1": "445i 88 103 139 179 192 323 494 550 624 636 864 1341 1360 2965 3120 3180 3413", "to_the_nearest_spectators_Å": ["H6–H(l) 2.16", "H6–H(l) 2.18", "H3–H(l) 2.47"], "structure_Å": "C1 0.00 0.00 2.88; H2 0.87 -0.34 2.31; H3 -0.61 -0.76 3.36; H4 0.10 0.96 3.37; O5 -1.59 0.74 1.72; H6 -2.25 1.16 2.32; Ru(s) -2.28 -0.40 -0.08; Ru(s) -0.97 1.87 -0.06; H(l) -2.34 3.31 2.55; H(l) -4.37 1.69 2.18; H(l) -2.71 -1.72 2.48"}}, "notes": ["CH3OH* is bound differently on the clean face (O to 1 Ru), so the two faces' values are of unlike states."], "doubts": ["Some of these results are doubtful; see the notes after them."], "notes_on_the_results": {"doubts": ["The top had the program's warning on its electronic state: unconfirmed state."]}, "run_times": ["a search for a fragment's layers with the learned potential PET-MAD (136 atoms): 3,846 s on 16 vCPUs (AMD EPYC).", "anneals by molecular dynamics, and relaxations with a learned potential, and not DFT (88 atoms): 125 s on one shared H100.", "relaxations with a learned potential, and not DFT (88 atoms): 2 s on one shared H100.", "rev-vdW-DF2 relaxation of a slab in our DFT code, 4 runs (88 atoms): 64 to 194 s each on 16 vCPUs (AMD EPYC).", "rev-vdW-DF2 single point on a slab in our DFT code, with a search for lower electronic states, 4 runs (88 to 94 atoms): 33 to 490 s each on 16 vCPUs (AMD EPYC, Intel Xeon).", "a search for a fragment's poses with the learned potential PET-MAD (70 atoms): 134 s on 16 vCPUs (AMD EPYC).", "a search for a step's saddles with the learned potential PET-MAD, 2 runs (70 to 94 atoms): 1,470 to 4,309 s each on 16 vCPUs (AMD EPYC).", "a search for a fragment's poses among spectators with the learned potential PET-MAD (94 atoms): 321 s on 16 vCPUs (AMD EPYC).", "rev-vdW-DF2 search for a saddle and its ends in our DFT code, with the learned potential PET-MAD choosing the steps (94 atoms): 2,544 s on 16 vCPUs (AMD EPYC).", "r²SCAN+rVV10 single point on a slab in our DFT code, with a search for lower electronic states, 2 runs (88 to 94 atoms): 179 to 2,534 s each on 16 vCPUs (Intel Xeon).", "optB88-vdW single point on a slab in our DFT code, with a search for lower electronic states, 2 runs (88 to 94 atoms): 106 to 363 s each on 16 vCPUs (Intel Xeon).", "RPBE single point on a slab in our DFT code, with a search for lower electronic states, 2 runs (88 to 94 atoms): 78 to 505 s each on 16 vCPUs (Intel Xeon).", "rev-vdW-DF2 force constants of an adsorbate by finite differences in our DFT code (94 atoms): 941 s on 16 vCPUs (Intel Xeon)."]}